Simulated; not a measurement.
{"formula": "TaNb2AlB8", "space_group": "P6/mmm", "property": "Bader charges", "method": {"name": "r²SCAN, with Bader's analysis of the density", "program": "our DFT code", "known_error": "In our tests on over 100 crystals, our DFT code's and VASP's mean charges of an element differed by 0.01 e in the median, and by about 0.3 e at most, in perchlorates, where our DFT code's match a calculation with all the electrons."}, "notes": ["Sites are numbered by element in the order of the structure's list, and are given only where an element's atoms differ by 0.05 e or more.", "A Bader charge is not an oxidation state: in a salt it's usually smaller, and in an alloy it also counts how the atoms share the space.", "Our own script averages the atoms' charges, and gives any maximum of the density on a bond between two like atoms of a non-metal or metalloid to those atoms.", "Electrons between the atoms, as in an electride, count as an atom's unless the density has a maximum there.", "The values leave out spin–orbit coupling."], "values": {"mean_charges_e": {"Ta": 1.54, "Nb": 1.36, "Al": 2.34, "B": -0.82}, "charges_of_unlike_sites_e": {"B1": -0.74, "B2": -0.91}, "mean_basin_volumes_Å3": {"Ta": 11.2, "Nb": 11.7, "Al": 4.3, "B": 8.7}}, "structure": {"cell": {"a": 3.052, "c": 13.481}, "sites": [["Ta", "1a", 0, 0, 0], ["Nb", "2e", 0, 0, 0.2451], ["Al", "1b", 0, 0, 0.5], ["B", "4h", "1/3", "2/3", 0.1234], ["B", "4h", "1/3", "2/3", 0.3802]], "relaxed_in": "r²SCAN", "starting_structure": "a calculated one, made by putting other elements into a structure from the Materials Project or the Crystallography Open Database and relaxing it with the learned potential PET-OMat"}, "ground_state": {"method": "r²SCAN", "program": "our DFT code", "energy_above_hull_meV_per_atom": 55, "magnetic_order": "none"}, "run_times": {"this_property": ["Our DFT code, r²SCAN single point with Bader charges (12 atoms, 1,024 k-points): 24 s on 4 vCPUs (AMD EPYC)."]}}